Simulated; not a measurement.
{"formula": "Mg30CdZnO32", "space_group": "P4/mmm", "property": "spin–orbit splittings at the band edges", "method": {"name": "r²SCAN with spin–orbit coupling", "program": "dft", "known_error": "In our tests on 11 semiconductors with no atom heavier than tellurium, r²SCAN's split-off energies were typically 5% under the measured ones (in Carrier and Wei, arXiv:cond-mat/0403409), while its gaps are usually too narrow, and its spin splittings have had only one test against measurement (Sakano et al., arXiv:1205.3005)."}, "notes": ["The bands, and so the gap, were made self-consistent with spin–orbit coupling, with no atom moved.", "The crystal has an inversion, which with time reversal keeps every level twofold, so no band's spins are split.", "But for a few atoms, the crystal's cell is nearly 32 copies of a smaller one. The smaller cell's bands and phonon branches are folded into this one's zone, so a gap may be direct, or a state or mode lie at Γ, only by that folding.", "The remaining notes are on the crystal's structure and ground state.", "The gap in r²SCAN is typically 20 to 30% too narrow, by our tests."], "values": {"r²SCAN_gap_without_the_coupling_eV": 4.31, "r²SCAN_gap_with_the_coupling_eV": 4.3, "valence_top_at": "Γ", "conduction_bottom_at": "Γ", "valence_spin_splitting_meV": 0, "valence_spin_splitting_coefficient_α_eV_Å": 0, "conduction_spin_splitting_meV": 0, "conduction_spin_splitting_coefficient_α_eV_Å": 0}, "structure": {"cell": {"a": 8.461, "c": 8.45}, "sites": [["Mg", "1a", 0, 0, 0], ["Mg", "1b", 0, 0, 0.5], ["Mg", "2e", 0, 0.5, 0.5], ["Mg", "2f", 0, 0.5, 0], ["Mg", "4j", 0.2477, 0.2477, 0], ["Mg", "4k", 0.2499, 0.2499, 0.5], ["Mg", "8s", 0.2498, 0, 0.2503], ["Mg", "8t", 0.2473, 0.5, 0.2526], ["Cd", "1c", 0.5, 0.5, 0], ["Zn", "1d", 0.5, 0.5, 0.5], ["O", "2g", 0, 0, 0.2503], ["O", "2h", 0.5, 0.5, 0.2629], ["O", "4i", 0, 0.5, 0.2514], ["O", "4l", 0.2481, 0, 0], ["O", "4m", 0.2491, 0, 0.5], ["O", "4n", 0.2368, 0.5, 0], ["O", "4o", 0.2441, 0.5, 0.5], ["O", "8r", 0.2505, 0.2505, 0.2498]], "relaxed_in": "r²SCAN", "starting_structure": "a calculated one from the Materials Project"}, "ground_state": {"method": "r²SCAN", "program": "dft", "energy_above_hull_meV_per_atom": 17, "magnetic_order": "none"}, "notes_on_the_results": {"notes": ["Without the coupling, neither edge is a threefold level that lies clear of the other bands, so no split-off energy is given."]}, "run_times": {"this_property": ["r²SCAN+SOC single point with band energies (64 atoms, 3×3×3 k-mesh, with a search for the band edges over many further k-points): 56 s on 16 vCPUs (AMD EPYC)."]}}